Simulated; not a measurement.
{"series": "X• + H₂ → X–H + H (X is the site's own atom), at the dangling bond that H170 leaves in a stack of Si₃N₄ on the polar faces of Al₀.₂₅Ga₀.₇₅N, and in stacks of the same bonding, by the channel's share of Al", "what_changes": "the channel's share of Al", "about": "These values are gathered from the members' own records, and the series may have further members that aren't given here. A pair of members is compared in the methods that have both. The methods disagree on it if two put it in opposite orders, each by more than any stated margin, and it's otherwise too close to tell if one is within that margin. Signs are counted likewise. A percentage is null where the mean size is within the margin. Agreement between methods doesn't show that they're right.", "quantities": [{"quantity": "the barrier from the start, in eV", "methods_and_checks": ["Plane-wave PAW DFT, with waves that fade out about a cutoff of 510 eV and end at 561, the one k-point (¼, ¼, ¼) and 0.01 eV of Gaussian smearing. A learned potential proposed each route, and r²SCAN and HSE06 each relaxed its ends and its elastic band, unless a member's note says otherwise. The other hybrids are single points on HSE06's path, and the other functionals on r²SCAN's. Each member has its own lowest route, so the partner atoms can differ, as well as what the series changes. A route has a start and an end. Each is this route's own local minimum, with the reactants or the products side by side, and their lowest form can lie well under it. A site alone was relaxed once from the clean stack's structure, with no search for lower forms. Against 10 measured activation energies of H₂'s reaction with dangling bonds and of the H's loss, with zero-point terms, HSE06 was 0.35 eV off on average (16% of their size). That missed our marks, but beat predicting no change between like cases. The others' mean misses were: HISS 0.36 eV (17%), r²SCAN 0.39 eV (18%). At the Si and Ge of a channel, its barriers counted from H₂ in the gas were on average 0.33 eV too low (21%), and its energies to free an H atom 0.48 eV too high (18%). Some of the measured barriers count from H₂ dissolved in the oxide, which could move that first error by 0.1 eV (6%) either way. Those are all in Si, SiGe, SiC or SiO₂, and no other material's, passivant's or step's energy was checked."], "members": [{"member": "0%: a dangling bond on N, backed by two Si, with GaN", "HSE06": 0.24, "HISS": 0.37, "LC-ωPBE": 0.33, "r²SCAN": 0.2, "r²SCAN+rVV10": 0.19, "RPBE": 0.15}, {"member": "25%: a dangling bond on N, backed by two Si, with Al₀.₂₅Ga₀.₇₅N", "HSE06": 0.23, "HISS": 0.37, "LC-ωPBE": 0.33, "r²SCAN": 0.19, "r²SCAN+rVV10": 0.18, "RPBE": 0.14}], "agreement": {"margin": 0.05, "all methods": {"on_each_member's_sign": {"agree": 2, "disagree": 0}, "on_each_pair's_order": {"agree": 0, "disagree": 0, "too_close_to_tell": 1}}, "HISS against HSE06": {"on_each_member's_sign": {"agree": 2, "disagree": 0}, "on_each_pair's_order": {"agree": 0, "disagree": 0, "too_close_to_tell": 1}, "mean_difference": 0.135, "mean_absolute_difference_as_percent_of_the_mean_size": 57.4, "mean_absolute_difference_in_changes_between_members_as_percent_of_their_mean_size": null}, "LC-ωPBE against HSE06": {"on_each_member's_sign": {"agree": 2, "disagree": 0}, "on_each_pair's_order": {"agree": 0, "disagree": 0, "too_close_to_tell": 1}, "mean_difference": 0.095, "mean_absolute_difference_as_percent_of_the_mean_size": 40.4, "mean_absolute_difference_in_changes_between_members_as_percent_of_their_mean_size": null}, "r²SCAN against HSE06": {"on_each_member's_sign": {"agree": 2, "disagree": 0}, "on_each_pair's_order": {"agree": 0, "disagree": 0, "too_close_to_tell": 1}, "mean_difference": -0.04, "mean_absolute_difference_as_percent_of_the_mean_size": 17.0, "mean_absolute_difference_in_changes_between_members_as_percent_of_their_mean_size": null}, "r²SCAN+rVV10 against HSE06": {"on_each_member's_sign": {"agree": 2, "disagree": 0}, "on_each_pair's_order": {"agree": 0, "disagree": 0, "too_close_to_tell": 1}, "mean_difference": -0.05, "mean_absolute_difference_as_percent_of_the_mean_size": 21.3, "mean_absolute_difference_in_changes_between_members_as_percent_of_their_mean_size": null}, "RPBE against HSE06": {"on_each_member's_sign": {"agree": 2, "disagree": 0}, "on_each_pair's_order": {"agree": 0, "disagree": 0, "too_close_to_tell": 1}, "mean_difference": -0.09, "mean_absolute_difference_as_percent_of_the_mean_size": 38.3, "mean_absolute_difference_in_changes_between_members_as_percent_of_their_mean_size": null}}}, {"quantity": "the reverse barrier, in eV", "methods_and_checks": ["Plane-wave PAW DFT, with waves that fade out about a cutoff of 510 eV and end at 561, the one k-point (¼, ¼, ¼) and 0.01 eV of Gaussian smearing. A learned potential proposed each route, and r²SCAN and HSE06 each relaxed its ends and its elastic band, unless a member's note says otherwise. The other hybrids are single points on HSE06's path, and the other functionals on r²SCAN's. Each member has its own lowest route, so the partner atoms can differ, as well as what the series changes. A route has a start and an end. Each is this route's own local minimum, with the reactants or the products side by side, and their lowest form can lie well under it. A site alone was relaxed once from the clean stack's structure, with no search for lower forms. Against 10 measured activation energies of H₂'s reaction with dangling bonds and of the H's loss, with zero-point terms, HSE06 was 0.35 eV off on average (16% of their size). That missed our marks, but beat predicting no change between like cases. The others' mean misses were: HISS 0.36 eV (17%), r²SCAN 0.39 eV (18%). At the Si and Ge of a channel, its barriers counted from H₂ in the gas were on average 0.33 eV too low (21%), and its energies to free an H atom 0.48 eV too high (18%). Some of the measured barriers count from H₂ dissolved in the oxide, which could move that first error by 0.1 eV (6%) either way. Those are all in Si, SiGe, SiC or SiO₂, and no other material's, passivant's or step's energy was checked."], "members": [{"member": "0%: a dangling bond on N, backed by two Si, with GaN", "HSE06": 0.81, "HISS": 0.97, "LC-ωPBE": 1.03, "r²SCAN": 0.69, "r²SCAN+rVV10": 0.7, "RPBE": 0.48}, {"member": "25%: a dangling bond on N, backed by two Si, with Al₀.₂₅Ga₀.₇₅N", "HSE06": 0.81, "HISS": 0.97, "LC-ωPBE": 1.03, "r²SCAN": 0.69, "r²SCAN+rVV10": 0.7, "RPBE": 0.49}], "agreement": {"margin": 0.05, "all methods": {"on_each_member's_sign": {"agree": 2, "disagree": 0}, "on_each_pair's_order": {"agree": 0, "disagree": 0, "too_close_to_tell": 1}}, "HISS against HSE06": {"on_each_member's_sign": {"agree": 2, "disagree": 0}, "on_each_pair's_order": {"agree": 0, "disagree": 0, "too_close_to_tell": 1}, "mean_difference": 0.16, "mean_absolute_difference_as_percent_of_the_mean_size": 19.8, "mean_absolute_difference_in_changes_between_members_as_percent_of_their_mean_size": null}, "LC-ωPBE against HSE06": {"on_each_member's_sign": {"agree": 2, "disagree": 0}, "on_each_pair's_order": {"agree": 0, "disagree": 0, "too_close_to_tell": 1}, "mean_difference": 0.22, "mean_absolute_difference_as_percent_of_the_mean_size": 27.2, "mean_absolute_difference_in_changes_between_members_as_percent_of_their_mean_size": null}, "r²SCAN against HSE06": {"on_each_member's_sign": {"agree": 2, "disagree": 0}, "on_each_pair's_order": {"agree": 0, "disagree": 0, "too_close_to_tell": 1}, "mean_difference": -0.12, "mean_absolute_difference_as_percent_of_the_mean_size": 14.8, "mean_absolute_difference_in_changes_between_members_as_percent_of_their_mean_size": null}, "r²SCAN+rVV10 against HSE06": {"on_each_member's_sign": {"agree": 2, "disagree": 0}, "on_each_pair's_order": {"agree": 0, "disagree": 0, "too_close_to_tell": 1}, "mean_difference": -0.11, "mean_absolute_difference_as_percent_of_the_mean_size": 13.6, "mean_absolute_difference_in_changes_between_members_as_percent_of_their_mean_size": null}, "RPBE against HSE06": {"on_each_member's_sign": {"agree": 2, "disagree": 0}, "on_each_pair's_order": {"agree": 0, "disagree": 0, "too_close_to_tell": 1}, "mean_difference": -0.325, "mean_absolute_difference_as_percent_of_the_mean_size": 40.1, "mean_absolute_difference_in_changes_between_members_as_percent_of_their_mean_size": null}}}, {"quantity": "the reaction energy, in eV", "methods_and_checks": ["Plane-wave PAW DFT, with waves that fade out about a cutoff of 510 eV and end at 561, the one k-point (¼, ¼, ¼) and 0.01 eV of Gaussian smearing. A learned potential proposed each route, and r²SCAN and HSE06 each relaxed its ends and its elastic band, unless a member's note says otherwise. The other hybrids are single points on HSE06's path, and the other functionals on r²SCAN's. Each member has its own lowest route, so the partner atoms can differ, as well as what the series changes. A route has a start and an end. Each is this route's own local minimum, with the reactants or the products side by side, and their lowest form can lie well under it. A site alone was relaxed once from the clean stack's structure, with no search for lower forms. Against 10 measured activation energies of H₂'s reaction with dangling bonds and of the H's loss, with zero-point terms, HSE06 was 0.35 eV off on average (16% of their size). That missed our marks, but beat predicting no change between like cases. The others' mean misses were: HISS 0.36 eV (17%), r²SCAN 0.39 eV (18%). At the Si and Ge of a channel, its barriers counted from H₂ in the gas were on average 0.33 eV too low (21%), and its energies to free an H atom 0.48 eV too high (18%). Some of the measured barriers count from H₂ dissolved in the oxide, which could move that first error by 0.1 eV (6%) either way. Those are all in Si, SiGe, SiC or SiO₂, and no other material's, passivant's or step's energy was checked."], "members": [{"member": "0%: a dangling bond on N, backed by two Si, with GaN", "HSE06": -0.57, "HISS": -0.6, "LC-ωPBE": -0.71, "r²SCAN": -0.49, "r²SCAN+rVV10": -0.51, "RPBE": -0.33}, {"member": "25%: a dangling bond on N, backed by two Si, with Al₀.₂₅Ga₀.₇₅N", "HSE06": -0.58, "HISS": -0.6, "LC-ωPBE": -0.7, "r²SCAN": -0.5, "r²SCAN+rVV10": -0.52, "RPBE": -0.34}], "agreement": {"margin": 0.05, "all methods": {"on_each_member's_sign": {"agree": 2, "disagree": 0}, "on_each_pair's_order": {"agree": 0, "disagree": 0, "too_close_to_tell": 1}}, "HISS against HSE06": {"on_each_member's_sign": {"agree": 2, "disagree": 0}, "on_each_pair's_order": {"agree": 0, "disagree": 0, "too_close_to_tell": 1}, "mean_difference": -0.025, "mean_absolute_difference_as_percent_of_the_mean_size": 4.3, "mean_absolute_difference_in_changes_between_members_as_percent_of_their_mean_size": null}, "LC-ωPBE against HSE06": {"on_each_member's_sign": {"agree": 2, "disagree": 0}, "on_each_pair's_order": {"agree": 0, "disagree": 0, "too_close_to_tell": 1}, "mean_difference": -0.13, "mean_absolute_difference_as_percent_of_the_mean_size": 22.6, "mean_absolute_difference_in_changes_between_members_as_percent_of_their_mean_size": null}, "r²SCAN against HSE06": {"on_each_member's_sign": {"agree": 2, "disagree": 0}, "on_each_pair's_order": {"agree": 0, "disagree": 0, "too_close_to_tell": 1}, "mean_difference": 0.08, "mean_absolute_difference_as_percent_of_the_mean_size": 13.9, "mean_absolute_difference_in_changes_between_members_as_percent_of_their_mean_size": null}, "r²SCAN+rVV10 against HSE06": {"on_each_member's_sign": {"agree": 2, "disagree": 0}, "on_each_pair's_order": {"agree": 0, "disagree": 0, "too_close_to_tell": 1}, "mean_difference": 0.06, "mean_absolute_difference_as_percent_of_the_mean_size": 10.4, "mean_absolute_difference_in_changes_between_members_as_percent_of_their_mean_size": null}, "RPBE against HSE06": {"on_each_member's_sign": {"agree": 2, "disagree": 0}, "on_each_pair's_order": {"agree": 0, "disagree": 0, "too_close_to_tell": 1}, "mean_difference": 0.24, "mean_absolute_difference_as_percent_of_the_mean_size": 41.7, "mean_absolute_difference_in_changes_between_members_as_percent_of_their_mean_size": null}}}, {"quantity": "the top's height over the separated reactants, with the site neutral, any molecule in the gas and any carrier at the band edge of the material that each member names, in eV", "methods_and_checks": ["Plane-wave PAW DFT, with waves that fade out about a cutoff of 510 eV and end at 561, the one k-point (¼, ¼, ¼) and 0.01 eV of Gaussian smearing. A learned potential proposed each route, and r²SCAN and HSE06 each relaxed its ends and its elastic band, unless a member's note says otherwise. The other hybrids are single points on HSE06's path, and the other functionals on r²SCAN's. Each member has its own lowest route, so the partner atoms can differ, as well as what the series changes. A route has a start and an end. Each is this route's own local minimum, with the reactants or the products side by side, and their lowest form can lie well under it. A site alone was relaxed once from the clean stack's structure, with no search for lower forms. Against 10 measured activation energies of H₂'s reaction with dangling bonds and of the H's loss, with zero-point terms, HSE06 was 0.35 eV off on average (16% of their size). That missed our marks, but beat predicting no change between like cases. The others' mean misses were: HISS 0.36 eV (17%), r²SCAN 0.39 eV (18%). At the Si and Ge of a channel, its barriers counted from H₂ in the gas were on average 0.33 eV too low (21%), and its energies to free an H atom 0.48 eV too high (18%). Some of the measured barriers count from H₂ dissolved in the oxide, which could move that first error by 0.1 eV (6%) either way. Those are all in Si, SiGe, SiC or SiO₂, and no other material's, passivant's or step's energy was checked."], "members": [{"member": "0%: a dangling bond on N, backed by two Si, with GaN", "HSE06": 0.74, "HISS": 0.81, "LC-ωPBE": 0.82, "r²SCAN": 0.65, "r²SCAN+rVV10": 0.52, "RPBE": 0.98}, {"member": "25%: a dangling bond on N, backed by two Si, with Al₀.₂₅Ga₀.₇₅N", "HSE06": 0.74, "HISS": 0.8, "LC-ωPBE": 0.82, "r²SCAN": 0.65, "r²SCAN+rVV10": 0.52, "RPBE": 0.97}], "agreement": {"margin": 0.05, "all methods": {"on_each_member's_sign": {"agree": 2, "disagree": 0}, "on_each_pair's_order": {"agree": 0, "disagree": 0, "too_close_to_tell": 1}}, "HISS against HSE06": {"on_each_member's_sign": {"agree": 2, "disagree": 0}, "on_each_pair's_order": {"agree": 0, "disagree": 0, "too_close_to_tell": 1}, "mean_difference": 0.065, "mean_absolute_difference_as_percent_of_the_mean_size": 8.8, "mean_absolute_difference_in_changes_between_members_as_percent_of_their_mean_size": null}, "LC-ωPBE against HSE06": {"on_each_member's_sign": {"agree": 2, "disagree": 0}, "on_each_pair's_order": {"agree": 0, "disagree": 0, "too_close_to_tell": 1}, "mean_difference": 0.08, "mean_absolute_difference_as_percent_of_the_mean_size": 10.8, "mean_absolute_difference_in_changes_between_members_as_percent_of_their_mean_size": null}, "r²SCAN against HSE06": {"on_each_member's_sign": {"agree": 2, "disagree": 0}, "on_each_pair's_order": {"agree": 0, "disagree": 0, "too_close_to_tell": 1}, "mean_difference": -0.09, "mean_absolute_difference_as_percent_of_the_mean_size": 12.2, "mean_absolute_difference_in_changes_between_members_as_percent_of_their_mean_size": null}, "r²SCAN+rVV10 against HSE06": {"on_each_member's_sign": {"agree": 2, "disagree": 0}, "on_each_pair's_order": {"agree": 0, "disagree": 0, "too_close_to_tell": 1}, "mean_difference": -0.22, "mean_absolute_difference_as_percent_of_the_mean_size": 29.7, "mean_absolute_difference_in_changes_between_members_as_percent_of_their_mean_size": null}, "RPBE against HSE06": {"on_each_member's_sign": {"agree": 2, "disagree": 0}, "on_each_pair's_order": {"agree": 0, "disagree": 0, "too_close_to_tell": 1}, "mean_difference": 0.235, "mean_absolute_difference_as_percent_of_the_mean_size": 31.8, "mean_absolute_difference_in_changes_between_members_as_percent_of_their_mean_size": null}}}, {"quantity": "the reaction energy between the separated reactants and products, in eV", "methods_and_checks": ["Plane-wave PAW DFT, with waves that fade out about a cutoff of 510 eV and end at 561, the one k-point (¼, ¼, ¼) and 0.01 eV of Gaussian smearing. A learned potential proposed each route, and r²SCAN and HSE06 each relaxed its ends and its elastic band, unless a member's note says otherwise. The other hybrids are single points on HSE06's path, and the other functionals on r²SCAN's. Each member has its own lowest route, so the partner atoms can differ, as well as what the series changes. A route has a start and an end. Each is this route's own local minimum, with the reactants or the products side by side, and their lowest form can lie well under it. A site alone was relaxed once from the clean stack's structure, with no search for lower forms. Against 10 measured activation energies of H₂'s reaction with dangling bonds and of the H's loss, with zero-point terms, HSE06 was 0.35 eV off on average (16% of their size). That missed our marks, but beat predicting no change between like cases. The others' mean misses were: HISS 0.36 eV (17%), r²SCAN 0.39 eV (18%). At the Si and Ge of a channel, its barriers counted from H₂ in the gas were on average 0.33 eV too low (21%), and its energies to free an H atom 0.48 eV too high (18%). Some of the measured barriers count from H₂ dissolved in the oxide, which could move that first error by 0.1 eV (6%) either way. Those are all in Si, SiGe, SiC or SiO₂, and no other material's, passivant's or step's energy was checked."], "members": [{"member": "0%: a dangling bond on N, backed by two Si, with GaN", "HSE06": -0.25, "HISS": -0.34, "LC-ωPBE": -0.4, "r²SCAN": -0.04, "r²SCAN+rVV10": -0.08, "RPBE": 0.15}, {"member": "25%: a dangling bond on N, backed by two Si, with Al₀.₂₅Ga₀.₇₅N", "HSE06": -0.26, "HISS": -0.34, "LC-ωPBE": -0.4, "r²SCAN": -0.05, "r²SCAN+rVV10": -0.09, "RPBE": 0.13}], "agreement": {"margin": 0.05, "all methods": {"on_each_member's_sign": {"agree": 0, "disagree": 2}, "on_each_pair's_order": {"agree": 0, "disagree": 0, "too_close_to_tell": 1}}, "HISS against HSE06": {"on_each_member's_sign": {"agree": 2, "disagree": 0}, "on_each_pair's_order": {"agree": 0, "disagree": 0, "too_close_to_tell": 1}, "mean_difference": -0.085, "mean_absolute_difference_as_percent_of_the_mean_size": 33.3, "mean_absolute_difference_in_changes_between_members_as_percent_of_their_mean_size": null}, "LC-ωPBE against HSE06": {"on_each_member's_sign": {"agree": 2, "disagree": 0}, "on_each_pair's_order": {"agree": 0, "disagree": 0, "too_close_to_tell": 1}, "mean_difference": -0.145, "mean_absolute_difference_as_percent_of_the_mean_size": 56.9, "mean_absolute_difference_in_changes_between_members_as_percent_of_their_mean_size": null}, "r²SCAN against HSE06": {"on_each_member's_sign": {"agree": 0, "disagree": 0, "too_close_to_tell": 2}, "on_each_pair's_order": {"agree": 0, "disagree": 0, "too_close_to_tell": 1}, "mean_difference": 0.21, "mean_absolute_difference_as_percent_of_the_mean_size": 82.4, "mean_absolute_difference_in_changes_between_members_as_percent_of_their_mean_size": null}, "r²SCAN+rVV10 against HSE06": {"on_each_member's_sign": {"agree": 2, "disagree": 0}, "on_each_pair's_order": {"agree": 0, "disagree": 0, "too_close_to_tell": 1}, "mean_difference": 0.17, "mean_absolute_difference_as_percent_of_the_mean_size": 66.7, "mean_absolute_difference_in_changes_between_members_as_percent_of_their_mean_size": null}, "RPBE against HSE06": {"on_each_member's_sign": {"agree": 0, "disagree": 2}, "on_each_pair's_order": {"agree": 0, "disagree": 0, "too_close_to_tell": 1}, "mean_difference": 0.395, "mean_absolute_difference_as_percent_of_the_mean_size": 154.9, "mean_absolute_difference_in_changes_between_members_as_percent_of_their_mean_size": null}}}]}